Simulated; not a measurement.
{"formula": "Mg3Ir2H12", "space_group": "Cm", "property": "band gap", "method": {"name": "HSE06, without phonons or spin–orbit coupling, but for the values that name the coupling", "program": "dft", "known_error": "In our tests on nine compounds of Pd, Pt or Ir without moments, none an oxide, fluoride or chloride, HSE06 missed the measured gap by 0.3 eV on average, either way."}, "notes": ["If this gap lies between the filled and the empty d levels of Ir, excitations within that shell can absorb light far below it.", "HSE06's band edges were sought on its k-mesh, at points where the ground state's bands lie at or near their edges, and where its own levels pointed to a narrower gap. So a place that symmetry doesn't fix is usually taken from those bands, and is only rough.", "The change that spin–orbit coupling makes to the gap is from HSE06 made self-consistent with it.", "Coordinates of k are in the reciprocal axes of the conventional cell."], "values": {"band_gap_eV": 4.41, "gap_type": "indirect", "valence_top_at": "near k = (0.13, 0.18, 0.4)", "conduction_bottom_at": "zone-boundary point k = (0.5, 0.5, −0.5)", "least_direct_gap_eV": 4.51, "least_direct_gap_at": "zone-boundary point k = (1, 0, 0)", "band_gap_with_spin_orbit_eV": 4.34, "least_direct_gap_with_spin_orbit_eV": 4.43}, "structure": {"cell": {"a": 8.06, "b": 4.666, "c": 8.211, "beta": 109.29}, "sites": [["Mg", "2a", 0, 0, 0], ["Mg", "2a", 0.24, 0, 0.7197], ["Mg", "2a", 0.475, 0, 0.4236], ["Ir", "2a", 0.359, 0, 0.0733], ["Ir", "2a", 0.8617, 0, 0.5899], ["H", "2a", 0.2356, 0, 0.1995], ["H", "2a", 0.4983, 0, 0.9656], ["H", "2a", 0.7139, 0, 0.6886], ["H", "2a", 1.0017, 0, 0.4808], ["H", "4b", 0.2376, 0.2558, 0.9531], ["H", "4b", 0.2471, 0.2583, 0.4511], ["H", "4b", 0.4795, 0.2452, 0.2058], ["H", "4b", 0.4771, 0.2502, 0.7206]], "relaxed_in": "r²SCAN", "starting_structure": "a guess, made by putting other elements into another crystal's structure, and relaxing or resizing it with learned potentials"}, "ground_state": {"method": "r²SCAN", "program": "dft", "energy_above_hull_meV_per_atom": 0, "band_gap_eV": 3.73, "band_gap_with_spin_orbit_eV": 3.66, "magnetic_order": "none"}, "run_times": {"this_property": ["HSE06 single point with band energies, 2 runs (17 atoms): 9 s (24 k-points, bands at 1 k-point) and 15 s (32 k-points, bands at 3 k-points) on 16 vCPUs (AMD EPYC).", "HSE06+SOC single point with band energies (17 atoms, 24 k-points, bands at 1 k-point): 40 s on 16 vCPUs (AMD EPYC).", "Together these used 17 vCPU-minutes."]}}